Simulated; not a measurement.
{"material": "amorphous SiO₂/largely crystalline HfO₂ with an oxide layer of 50% Gd and 50% Zr", "family": "dipole layers between amorphous silica and largely crystalline hafnia", "design": {"dopant": "Gd", "codopant": "Zr", "share": 50}, "added_cations_1e14_per_cm2": {"Gd": 3.63, "Zr": 3.63}, "method": "Learned potentials made this structure. NEP89 quenched the two films, and PET-MAD relaxed them, and then, with every mass set to 25 u, melted the middle of the stack at 5000 K, held it at 3200 K for 4.5 ps, cooled it to 1400 K in 9 ps and then to 100 K, and relaxed it. r²SCAN in VASP at 420 eV (PAW, Γ point, dipole correction) then relaxed it for up to 12 steps, towards 0.12 eV/Å. Atoms tagged 0 stayed where the potentials put them, and those tagged 2 moved as one body. A threshold shift is the vacuum step of a blank, which is the same stack with a layer of HfO₂, less this stack's. The learned potential is poor for open 4f shells, so it melted Y in place of Gd, and only the DFT relaxation tells the two apart. There Gd is trivalent, with its 4f electrons held in the core, so their levels are left out of the gap. Our DFT code has no PAW file of Eu, Gd or Yb with 4f in the core, so VASP calculated these cells. The undoped ones are our DFT code's.", "check_against_measurements": "This method missed its check: for six elements, differences between mean shifts were 0.32 V off, where 0.25 was allowed and predicting no change gives 0.44. That supports a large change's direction, and not its size. The other quantities are unchecked. Measured with Gd alone, in other stacks: about −0.35 V from a cap of unknown dose, though +0.11 V without the gate's silicon overlayer (Caraveo-Frescas et al., Applied Physics Letters, 2012). No measured shift was compared for Zr.", "limits": "There is no silicon channel, gate metal or fixed charge, and the layer was put at the interface by hand. The potentials have no explicit long-range electrostatics. PET-MAD's energies favour large dipoles more than r²SCAN's do, so it probably exaggerates differences between layers. The slab's free faces can set its gap. The melt's height is fixed by an assumed volume for each oxide, which the added thickness mostly repeats.", "note": "This is one small glass. Its step scatters from glass to glass by 0.6 to 1.2 V, depending on the layer, so only the mean of many is a prediction. A state's shares are of its weight inside VASP's PAW spheres, and another division would give other shares.", "zero_of_the_shifts": "The blank only adds HfO₂ to HfO₂, which should shift nothing, yet its vacuum step lies 0.26 ± 0.05 V from that of the stack with no layer, for an unknown cause. So the zero of these shifts is unsure by about that much, and those from the blank were mostly more negative than the measured ones. This layer's mean shift is negative from the blank and positive from the stack with no layer, so the calculation doesn't show which way it moves a threshold.", "threshold_shift_of_all_cells_V": {"mean": -0.202, "standard_error": 0.063, "cells": 128, "mean_from_the_stack_with_no_layer": 0.063}, "r2SCAN": {"vacuum_step_hafnia_less_silica_eV": -0.786, "slab_gap_eV": 4.23, "highest_filled_state_shares": {"Si": 0.0, "O": 0.94, "Hf": 0.06, "Gd": 0.0, "Zr": 0.0}, "lowest_empty_state_shares": {"Si": 0.0, "O": 0.2, "Hf": 0.74, "Gd": 0.01, "Zr": 0.06}, "threshold_shift_V": -0.176, "largest_force_left_eV_per_angstrom": 0.09, "dopants": {"Gd": {"effective_coordination_number": 5.56, "oxygen_bond_angstrom": 2.309, "share_of_its_oxygens_on_Si": 0.48, "share_of_its_oxygens_on_Hf": 0.48}, "Zr": {"effective_coordination_number": 4.89, "oxygen_bond_angstrom": 2.067, "share_of_its_oxygens_on_Si": 0.55, "share_of_its_oxygens_on_Hf": 0.4}}, "Si_O_Si_bridges": 39, "oxygens_on_one_Si": 18, "O_O_bonds": 0}, "structure_from_the_learned_potentials": {"cell_angstrom": [10.5, 10.5, 29.0], "elements": "Si O Si O O Si Si O Si O O O O Si O Si O O O O Si O Si O O Si Si Si O O O O Si O O Si O O O Si O O O Si O Si O O O O O O O Si Si O O O O O O O Si Si Si O Si O O Si O O Hf Hf Hf Hf Hf O O O Hf Hf O Hf Hf O O O O O O Hf O O O O O O Hf Hf O Hf O O O O O O Hf O O O Hf O Hf O Hf Hf O O O O O Hf O Hf O O O O O Hf Hf O Hf Hf O O O O O O O O O Gd O Gd Gd O O Zr Gd O Zr Zr O O O Zr O O O O O O", "tags": "1111001010010000000001011110000101010010101000101011001100011111111100112221222221112211211212121111121211121212221211212212121212211221211121221111111111111111111111", "positions_angstrom": [[7.08, 4.793, 9.005], [5.162, 8.862, 13.23], [2.292, 0.644, 13.908], [2.602, 5.46, 16.744], [0.617, 8.298, 5.683], [5.634, 7.336, 8.363], [4.1, 3.957, 10.022], [6.863, 6.361, 8.813], [9.61, 5.075, 11.007], [8.092, 10.269, 7.759], [0.619, 5.64, 5.818], [4.741, 7.87, 9.574], [3.835, 1.949, 5.192], [0.667, 4.243, 6.649], [4.625, 6.351, 7.537], [8.202, 0.136, 6.165], [4.425, 3.103, 7.434], [7.179, 9.641, 5.353], [0.771, 4.534, 8.247], [8.822, 2.155, 8.393], [4.677, 1.736, 8.272], [5.66, 4.284, 9.597], [8.435, 2.931, 7.026], [2.275, 9.106, 9.762], [6.267, 0.679, 12.49], [4.176, 7.498, 13.121], [4.914, 10.312, 12.434], [1.352, 7.004, 6.279], [7.817, 1.752, 6.042], [5.42, 7.312, 5.191], [9.778, 3.491, 6.326], [10.057, 8.964, 9.94], [3.579, 0.453, 5.835], [8.502, 2.035, 13.083], [2.006, 3.444, 6.216], [3.67, 8.686, 10.448], [9.753, 10.49, 5.684], [1.272, 7.04, 7.912], [3.347, 7.752, 11.741], [5.799, 8.831, 5.757], [4.505, 10.004, 10.906], [2.869, 7.014, 5.73], [3.674, 0.614, 13.067], [7.788, 0.97, 8.808], [6.238, 1.427, 8.596], [0.658, 9.84, 6.18], [8.388, 4.671, 9.978], [2.009, 0.063, 5.626], [0.374, 5.897, 10.312], [0.725, 9.852, 7.789], [8.28, 0.466, 10.29], [7.766, 8.437, 11.286], [3.978, 0.544, 7.414], [3.627, 3.347, 6.038], [7.213, 6.401, 16.262], [0.711, 0.777, 10.138], [5.976, 8.555, 7.35], [4.214, 4.76, 5.439], [7.401, 4.099, 7.549], [5.308, 6.285, 13.03], [8.451, 6.789, 17.255], [3.923, 2.345, 9.624], [7.007, 1.599, 13.616], [1.436, 5.737, 9.06], [8.867, 9.49, 10.922], [4.15, 4.009, 11.633], [0.844, 9.817, 9.4], [10.168, 3.653, 11.65], [4.566, 9.791, 5.275], [4.319, 6.324, 5.935], [9.676, 10.124, 12.232], [2.921, 5.08, 9.524], [6.899, 4.483, 22.277], [9.486, 2.73, 23.376], [4.236, 9.732, 23.368], [9.74, 2.318, 16.771], [9.488, 9.729, 23.373], [8.339, 0.983, 23.801], [5.49, 6.23, 21.793], [2.768, 6.232, 21.988], [1.652, 4.483, 22.28], [0.394, 6.322, 19.638], [1.49, 4.678, 20.129], [8.589, 2.908, 19.75], [9.485, 6.228, 23.375], [5.53, 4.485, 23.752], [6.798, 7.93, 20.137], [8.342, 3.11, 15.589], [0.28, 7.984, 23.742], [9.916, 0.589, 15.855], [1.514, 9.625, 17.412], [1.652, 7.983, 22.272], [8.276, 8.895, 14.285], [8.338, 4.483, 23.804], [3.426, 10.015, 19.019], [0.279, 4.478, 23.749], [0.362, 3.615, 15.611], [4.078, 9.292, 16.201], [9.844, 8.42, 17.361], [7.944, 9.646, 19.42], [1.723, 1.094, 20.192], [6.901, 7.977, 22.273], [0.038, 8.167, 15.513], [2.765, 2.734, 21.992], [9.193, 7.627, 19.508], [6.46, 5.426, 17.444], [5.133, 1.034, 17.017], [0.241, 2.725, 21.794], [1.971, 2.906, 19.366], [8.02, 6.228, 21.982], [1.651, 7.949, 20.194], [5.487, 2.74, 21.792], [6.903, 0.982, 22.274], [2.765, 9.733, 21.98], [4.762, 8.688, 19.693], [5.528, 0.984, 23.741], [3.248, 0.4, 17.059], [1.352, 9.774, 19.456], [8.339, 7.975, 23.801], [7.122, 4.383, 20.111], [8.015, 2.734, 21.987], [3.089, 7.986, 23.799], [2.207, 2.252, 17.492], [4.236, 2.734, 23.378], [5.991, 9.625, 18.533], [1.65, 0.982, 22.274], [4.328, 7.061, 18.707], [3.089, 0.981, 23.799], [9.365, 4.992, 19.332], [0.238, 9.734, 21.788], [5.53, 7.983, 23.745], [4.296, 5.262, 17.781], [2.398, 3.616, 15.829], [3.088, 4.486, 23.809], [4.238, 6.233, 23.378], [7.725, 6.132, 19.223], [5.488, 9.728, 21.785], [10.417, 2.651, 18.749], [6.837, 0.798, 15.051], [0.764, 7.065, 17.839], [0.245, 6.228, 21.795], [6.27, 7.666, 15.93], [0.279, 0.977, 23.748], [8.012, 9.73, 21.991], [7.713, 5.725, 14.874], [9.24, 4.166, 14.016], [4.578, 4.021, 15.981], [6.339, 2.737, 16.368], [2.237, 7.824, 16.033], [3.777, 3.826, 18.931], [7.966, 2.481, 17.952], [6.174, 9.709, 16.369], [7.42, 7.352, 13.125], [8.984, 5.797, 12.339], [4.605, 4.346, 13.49], [10.235, 1.598, 11.676], [2.766, 4.009, 13.96], [2.685, 1.454, 15.264], [3.231, 7.074, 14.304], [10.01, 9.78, 14.358], [1.701, 9.688, 14.271], [8.031, 9.467, 17.342], [1.055, 1.407, 13.126], [9.926, 9.95, 18.899], [7.708, 0.998, 20.167], [6.121, 2.982, 13.863]]}, "structure_after_r2SCAN": {"cell_angstrom": [10.5, 10.5, 29.0], "elements": "Si O Si O O Si Si O Si O O O O Si O Si O O O O Si O Si O O Si Si Si O O O O Si O O Si O O O Si O O O Si O Si O O O O O O O Si Si O O O O O O O Si Si Si O Si O O Si O O Hf Hf Hf Hf Hf O O O Hf Hf O Hf Hf O O O O O O Hf O O O O O O Hf Hf O Hf O O O O O O Hf O O O Hf O Hf O Hf Hf O O O O O Hf O Hf O O O O O Hf Hf O Hf Hf O O O O O O O O O Gd O Gd Gd O O Zr Gd O Zr Zr O O O Zr O O O O O O", "tags": "1111001010010000000001011110000101010010101000101011001100011111111100112221222221112211211212121111121211121212221211212212121212211221211121221111111111111111111111", "positions_angstrom": [[7.074, 4.793, 9.0], [5.097, 9.014, 13.192], [2.219, 0.788, 13.843], [2.493, 5.634, 16.654], [0.617, 8.298, 5.683], [5.634, 7.336, 8.363], [4.096, 3.972, 10.021], [6.863, 6.361, 8.813], [9.591, 5.158, 10.97], [8.092, 10.269, 7.759], [0.619, 5.64, 5.818], [4.725, 7.897, 9.55], [3.835, 1.949, 5.192], [0.667, 4.243, 6.649], [4.625, 6.351, 7.537], [8.202, 0.136, 6.165], [4.425, 3.103, 7.434], [7.179, 9.641, 5.353], [0.771, 4.534, 8.247], [8.822, 2.155, 8.393], [4.677, 1.736, 8.272], [5.662, 4.278, 9.59], [8.435, 2.931, 7.026], [2.271, 9.152, 9.724], [6.17, 0.849, 12.413], [4.145, 7.628, 13.094], [4.847, 10.445, 12.362], [1.352, 7.004, 6.279], [7.817, 1.752, 6.042], [5.42, 7.312, 5.191], [9.778, 3.491, 6.326], [10.061, 8.984, 9.928], [3.579, 0.453, 5.835], [8.449, 2.104, 12.997], [2.006, 3.444, 6.216], [3.665, 8.745, 10.405], [9.753, 10.49, 5.684], [1.272, 7.04, 7.912], [3.317, 7.852, 11.712], [5.799, 8.831, 5.757], [4.499, 10.073, 10.831], [2.869, 7.014, 5.73], [3.57, 0.718, 12.958], [7.788, 0.97, 8.808], [6.238, 1.427, 8.596], [0.658, 9.84, 6.18], [8.392, 4.684, 9.949], [2.009, 0.063, 5.626], [0.37, 5.95, 10.282], [0.725, 9.852, 7.789], [8.289, 0.503, 10.285], [7.74, 8.505, 11.233], [3.978, 0.544, 7.414], [3.627, 3.347, 6.038], [7.146, 6.586, 16.199], [0.688, 0.824, 10.093], [5.976, 8.555, 7.35], [4.214, 4.76, 5.439], [7.401, 4.099, 7.549], [5.273, 6.421, 12.972], [8.343, 7.038, 17.214], [3.924, 2.353, 9.624], [6.935, 1.752, 13.537], [1.438, 5.747, 9.048], [8.878, 9.529, 10.904], [4.132, 4.076, 11.624], [0.839, 9.852, 9.39], [10.139, 3.741, 11.624], [4.566, 9.791, 5.275], [4.319, 6.324, 5.935], [9.684, 10.192, 12.186], [2.918, 5.091, 9.501], [6.794, 4.769, 22.14], [9.382, 3.016, 23.238], [4.131, 10.018, 23.231], [9.68, 2.503, 16.73], [9.384, 10.016, 23.236], [8.235, 1.269, 23.664], [5.385, 6.517, 21.655], [2.663, 6.518, 21.85], [1.548, 4.769, 22.142], [0.3, 6.574, 19.529], [1.411, 4.949, 20.007], [8.519, 3.208, 19.669], [9.381, 6.515, 23.237], [5.425, 4.772, 23.614], [6.698, 8.189, 20.014], [8.3, 3.174, 15.485], [0.175, 8.271, 23.604], [9.871, 0.764, 15.847], [1.409, 9.847, 17.346], [1.548, 8.269, 22.134], [8.172, 9.139, 14.224], [8.233, 4.769, 23.666], [3.329, 10.249, 18.923], [0.174, 4.764, 23.612], [0.304, 3.777, 15.577], [3.992, 9.487, 16.122], [9.751, 8.68, 17.3], [7.85, 9.923, 19.326], [1.639, 1.365, 20.075], [6.797, 8.264, 22.136], [-0.096, 8.376, 15.451], [2.661, 3.021, 21.854], [9.113, 7.899, 19.413], [6.37, 5.627, 17.364], [5.037, 1.23, 16.908], [0.136, 3.011, 21.656], [1.885, 3.167, 19.265], [7.915, 6.515, 21.844], [1.531, 8.219, 20.072], [5.382, 3.027, 21.655], [6.798, 1.269, 22.136], [2.66, 10.02, 21.843], [4.666, 8.931, 19.558], [5.424, 1.27, 23.603], [3.171, 0.594, 16.972], [1.251, 10.048, 19.365], [8.235, 8.262, 23.664], [7.034, 4.657, 20.005], [7.91, 3.02, 21.849], [2.984, 8.272, 23.661], [2.157, 2.448, 17.418], [4.131, 3.02, 23.24], [5.899, 9.887, 18.441], [1.545, 1.268, 22.136], [4.233, 7.332, 18.524], [2.984, 1.267, 23.662], [9.27, 5.262, 19.258], [0.133, 10.02, 21.65], [5.425, 8.269, 23.607], [4.208, 5.51, 17.646], [2.325, 3.788, 15.756], [2.984, 4.772, 23.671], [4.133, 6.519, 23.24], [7.641, 6.41, 19.152], [5.384, 10.014, 21.648], [10.355, 2.94, 18.673], [6.737, 0.967, 14.969], [0.643, 7.28, 17.731], [0.14, 6.514, 21.657], [6.205, 7.833, 15.79], [0.175, 1.264, 23.61], [7.907, 10.016, 21.854], [7.699, 5.855, 14.86], [9.229, 4.267, 13.941], [4.492, 4.257, 15.841], [6.272, 2.945, 16.311], [2.13, 8.016, 15.961], [3.685, 4.099, 18.801], [7.923, 2.751, 17.883], [6.093, 9.895, 16.263], [7.372, 7.479, 13.12], [8.954, 5.916, 12.268], [4.523, 4.511, 13.487], [10.174, 1.687, 11.589], [2.659, 4.153, 13.883], [2.626, 1.632, 15.175], [3.202, 7.172, 14.269], [9.921, 9.991, 14.316], [1.628, 9.84, 14.239], [7.93, 9.686, 17.256], [0.966, 1.536, 13.07], [9.82, 10.226, 18.812], [7.623, 1.274, 20.055], [6.092, 3.165, 13.78]]}, "run_times": ["melt and quench of 2 cells with the learned potential PET-MAD, 64 runs (166 atoms): 2,068 to 4,930 s each on 4 vCPUs (AMD EPYC, Intel Xeon).", "r²SCAN relaxation in VASP, 128 runs (166 atoms): 1,004 to 11,550 s each on 16 vCPUs (AMD EPYC, Intel Xeon).", "HSE06 single point in VASP, 4 runs (166 atoms): 1,607 to 2,056 s each on 16 vCPUs (AMD EPYC, Intel Xeon)."]}